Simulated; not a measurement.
{"property": "how strain changes a point defect's energies", "host": "WC-type TaN", "formula": "TaN", "defect": "Si on a site of N", "symbol": "Si_N", "method": "Plane-wave PAW DFT, in a supercell of 96 sites with 5×5×4 k-points, Methfessel–Paxton smearing of 0.2 eV and the defect's own symmetry, at 0 K and without vibrations, dispersion or spin–orbit coupling. It started on that site and was rattled and relaxed, and no other site was searched. PBEsol relaxed the atoms to 0.005 eV/Å without strain, and to 0.01 at each strain of the series. r²SCAN and RPBE each moved the atoms again, without strain. Each method has its own lattice and elastic constants, and its cutoff's middle is 510 eV in PBEsol, 570 eV in r²SCAN and 510 eV in RPBE. Each relaxed cell was searched for lower electronic states of that symmetry. A strained one starts from the unstrained structure and magnetic order, so another form may come lower under strain. Dipoles come from the stress less the perfect supercell's, averaged over the defect's own symmetry.", "known_error": "On about 4×4×4 k-points the main method (PBEsol, or RPBE in Fe, Co and Ni) missed 63 measured volumes of solutes and vacancies in elemental metals by just over 25% of their mean size on average, with every clear sign right, which narrowly fails a mark that was set beforehand. It was worst in iron and for both vacancies that were checked, whose contractions came out about twice the measured ones. No compound was checked. The series' departures from straight lines depend on the k-mesh, and are unsure.", "definitions": "Strain and stress are positive in tension. The conventional cell's a lies along x and its b in the plane of x and y, and tensors are listed as xx, yy, zz, yz, xz and xy. The elastic dipole is minus the formation energy's slope in the strain, with the atoms' chemical potentials fixed. The relaxation volume is that energy's slope in the pressure, where 1 Å³ is 6.24 meV/GPa. It's the crystal's change of volume at a fixed number of sites. An atom's listed neighbours are only its nearest, and may leave out bonds that are over about a tenth longer. Under biaxial strain the crystal is a film on the named plane with a free face, and under uniaxial stress a bar along the named direction with free sides, both by linear elasticity.", "notes": ["In this host the slopes under biaxial strain or uniaxial stress may depend on the k-mesh. In three of eight repeats on a finer k-mesh in non-cubic metals, a single defect's slope under biaxial strain or uniaxial stress moved by 12 to 17%, while its volume held.", "In r²SCAN the program doubted the state or energy of the defect (carriers_across_gap)."], "host_crystal": {"space_group": "P-6m2", "a_b_c_Å": {"PBEsol": [2.924, 2.924, 2.871], "r²SCAN": [2.936, 2.936, 2.885], "RPBE": [2.964, 2.964, 2.913]}, "volume_per_atom_Å3": {"PBEsol": 10.63, "r²SCAN": 10.77, "RPBE": 11.08}, "bulk_modulus_GPa": {"PBEsol": 359, "r²SCAN": 356, "RPBE": 319}, "elastic_constants_in_PBEsol_GPa": {"C11": 666, "C12": 216, "C13": 156, "C33": 852, "C44": 254, "C66": 225}}, "structure_in_PBEsol": {"point_group_within_0.04_Å": "-6m2", "in_words": "One Si has 6 Ta at 2.33 Å, and lies on a site of N, which in the perfect crystal has 6 neighbours at a mean 2.22 Å.", "nearest_atoms_Å": ["Si 0.00 0.00 0.00", "Ta 1.55 0.89 1.50", "Ta 0.00 -1.79 1.50", "Ta -1.55 0.89 -1.50", "Ta -1.55 0.89 1.50", "Ta 1.55 0.89 -1.50", "Ta 0.00 -1.79 -1.50"]}, "Bader_charges_and_volumes_in_PBEsol": "Si -0.52 e and 12.0 Å³; the perfect host's N -1.57 e and 9.6 Å³; the perfect host's Ta +1.57 e and 11.6 Å³", "elastic_dipole_eV": {"PBEsol": [25.7, 25.7, 28.4, 0.0, 0.0, 0.0], "r²SCAN": [27.0, 27.0, 28.0, 0.0, 0.0, 0.0], "RPBE": [24.9, 24.9, 27.0, 0.0, 0.0, 0.0]}, "relaxation_volume_Å3": {"PBEsol": 11.8, "r²SCAN": 12.3, "RPBE": 12.8}, "slopes_of_the_formation_energy": {"meV_per_%_of_biaxial_strain": {"(0 0 1)": {"PBEsol": -410, "r²SCAN": -444, "RPBE": -407}}, "meV_per_%_of_strain_under_uniaxial_stress": {"[1 0 0]": {"PBEsol": -145, "r²SCAN": -157, "RPBE": -144}}}, "agreement_of_the_methods": "Each of the defect's volumes and slopes has 3 methods. Of the 3 that aren't close to zero, they agree on every sign, and their range is a median 8% of the largest size.", "series_in_PBEsol": {"hydrostatic_pressure": {"volume_change_%": [-1.5, 0.0, 1.5], "pressure_GPa": [5.57, 0.0, -5.19], "defect": {"change_in_formation_energy_meV": [401, 0, -393], "mean_distance_from_Si_to_its_6_nearest_Ta_Å": [2.322, 2.334, 2.346]}}, "biaxial_strain_on_(0 0 1)": {"strain_%": [-2.0, -1.0, 0.0, 1.0, 2.0], "stress_GPa": [-17.87, -8.59, 0.0, 7.93, 15.24], "volume_change_per_unit_strain": 1.63, "defect": {"change_in_formation_energy_meV": [815, 408, 0, -412, -829], "mean_distance_from_Si_to_its_6_nearest_Ta_Å": [2.313, 2.323, 2.334, 2.346, 2.358]}}, "uniaxial_stress_along_[1 0 0]": {"strain_%": [-1.0, 0.0, 1.0], "stress_GPa": [-6.01, 0.0, 5.63], "volume_change_per_unit_strain": 0.58, "defect": {"change_in_formation_energy_meV": [144, 0, -146], "mean_distance_from_Si_to_its_6_nearest_Ta_Å": [2.33, 2.334, 2.338]}}}, "run_times": ["PBEsol relaxation, in the DFT code (96 atoms): 29 s on 32 vCPUs (AMD EPYC).", "PBEsol relaxation and search for lower states of the perfect supercell, in the DFT code (96 atoms): 102 s on 32 vCPUs (AMD EPYC).", "PBEsol relaxation and search for lower states, in the DFT code (96 atoms): 491 s on 32 vCPUs (AMD EPYC 9755).", "PBEsol relaxations and searches for lower states under strain of the perfect supercell, in the DFT code, 3 runs (96 atoms): 244 to 500 s each on 32 vCPUs (AMD EPYC).", "PBEsol relaxations and searches for lower states under strain, in the DFT code, 3 runs (96 atoms): 639 to 2,087 s each on 32 vCPUs (AMD EPYC, AMD EPYC 9755).", "r²SCAN relaxation and search for lower states of the perfect supercell, in the DFT code (96 atoms): 177 s on 32 vCPUs (AMD EPYC).", "r²SCAN relaxation and search for lower states, in the DFT code (96 atoms): 1,123 s on 32 vCPUs (AMD EPYC).", "RPBE relaxation and search for lower states of the perfect supercell, in the DFT code (96 atoms): 99 s on 32 vCPUs (AMD EPYC).", "RPBE relaxation and search for lower states, in the DFT code (96 atoms): 554 s on 32 vCPUs (Intel Xeon)."]}